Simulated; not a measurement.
{"formula": "TlScSiS4", "space_group": "P2_1/m", "property": "band gap", "method": {"name": "HSE06, without phonons or spin–orbit coupling, but for the values that name the coupling", "program": "dft", "known_error": "In our tests on 150 semiconductors to which it gave 1 to 4 eV, HSE06 missed the measured gap by 0.3 eV on average, and was up to about 1 eV too narrow in ionic ones."}, "notes": ["HSE06's band edges were sought on its k-mesh, at points where the ground state's bands lie at or near their edges, and where its own levels pointed to a narrower gap. So a place that symmetry doesn't fix is usually taken from those bands, and is only rough.", "The change that spin–orbit coupling makes to the gap is from HSE06 made self-consistent with it.", "In our tests on 16 gaps under 4 eV, HSE06 with the coupling was 0.2 eV narrower than measured on average, and it can be 1 eV narrower in an ionic crystal.", "Coordinates of k are in the reciprocal axes of the conventional cell."], "values": {"band_gap_eV": 2.94, "gap_type": "indirect", "valence_top_at": "near k = (0.17, 0, −0.07)", "conduction_bottom_at": "zone-boundary point k = (0, 0, 0.5)", "least_direct_gap_eV": 2.97, "least_direct_gap_at": "near k = (0.14, 0, −0.31)", "band_gap_with_spin_orbit_eV": 2.87, "gap_type_with_spin_orbit": "indirect, but nearly direct", "least_direct_gap_with_spin_orbit_eV": 2.89}, "structure": {"cell": {"a": 6.153, "b": 6.546, "c": 8.621, "beta": 108.23}, "sites": [["Tl", "2e", 0.2471, 0.25, 0.0625], ["Sc", "2e", 0.2221, 0.25, 0.5493], ["Si", "2e", 0.7688, 0.25, 0.6624], ["S", "2e", 0.546, 0.25, 0.4218], ["S", "2e", 0.5701, 0.25, 0.8204], ["S", "4f", 0.0029, 0.0008, 0.697]], "relaxed_in": "r²SCAN", "starting_structure": "a calculated one from the Alexandria database"}, "ground_state": {"method": "r²SCAN", "program": "dft", "energy_above_hull_meV_per_atom": 34, "band_gap_eV": 2.25, "band_gap_with_spin_orbit_eV": 2.22, "magnetic_order": "none"}, "run_times": {"this_property": ["HSE06 single point with band energies, 2 runs (14 atoms): 13 s (12 k-points, bands at 3 k-points) and 19 s (30 k-points, bands at 9 k-points) on 16 vCPUs (Intel Xeon).", "HSE06+SOC single point with band energies (14 atoms, 12 k-points, bands at 3 k-points): 72 s on 16 vCPUs (Intel Xeon).", "Together these used 28 vCPU-minutes."]}}